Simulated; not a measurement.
{"formula": "Cu2NiBr8", "space_group": "P-1", "property": "relaxed structure and formation energy", "method": {"name": "r²SCAN+U+rVV10 (U = 2.4 eV on Ni)", "program": "dft", "known_error": "On oxides and halides with a U in our tests, it missed measured formation enthalpies by 0.03 eV per atom and volumes by 2% on average. Its competing phases and elements may have used any of our builds. Put on one zero, their energies agreed within 0.13 meV per atom in nine of ten, but about one magnetic run in fifty ended in another state."}, "notes": ["The hull is built from a list of measured and predicted phases of these elements, in the same method. Most of those were relaxed by a learned potential and then loosely by DFT, which in a few left the potential's cell as it was.", "The energies of the metals with a U, and of O₂, F₂ and Cl₂, each have a shift that is fitted to measured formation enthalpies.", "A label such as Br1 counts that element's sites, in the structure's order.", "The formation energy is relative to fcc Cu, Ni's fitted energy and solid Br₂.", "Our list of phases has no other structure of this formula, so none was compared.", "r²SCAN binds monovalent Cu in halides too weakly against divalent Cu and the metal, by 0.3 to 0.5 eV for each Cu atom in our tests against measurement. So it makes the real CuCl, CuBr and CuI unstable, and halides with less Cu too stable.", "Its gap is called direct or indirect in the zone of the magnetic cell, which is twice as large as the crystal's primitive cell and folds its bands.", "r²SCAN+U+rVV10 can choose the wrong magnetic order, or give one to a crystal that really has none."], "caution": "Some of these results are doubtful; see the notes after them.", "values": {"formation_energy_eV_per_atom": -0.339, "energy_above_hull_meV_per_atom": 73, "band_gap_eV": 0.62, "gap_is_direct": true, "least_direct_gap_eV": 0.62, "density_g_per_cm3": 4.69, "volume_Å3_per_atom": 26.53, "magnetic_order": "antiferromagnetic", "kind_of_order_is_decided_in_this_method": true, "net_moment_μB_per_formula_unit": 0.0, "dimensions_of_bonding": 2, "is_polar": false, "nearest_neighbours_Å": {"Cu–Br": 2.35, "Br–Br": 2.44, "Ni–Br": 2.51}, "neighbours": {"Cu": "5 Br (4 at 2.35 to 2.48 and 1 at 2.78 Å) [distorted CuBr₅ square pyramid]", "Ni": "6 Br (2 at 2.51, 2 at 2.55 and 2 at 2.62 Å) [NiBr₆ octahedron, angles 87 to 93°]", "Br1": "1 Cu at 2.38 Å and 1 Ni at 2.55 Å (Cu–Br–Ni 90°)", "Br2": "1 Cu at 2.35 Å and 1 Ni at 2.62 Å (Cu–Br–Ni 94°)", "Br3": "1 Br at 2.44 Å and 1 Cu at 2.48 Å (Br–Br–Cu 123°)", "Br4": "2 Cu at 2.43 and 2.78 Å and 1 Ni at 2.51 Å"}, "shortest_distances_of_other_pairs_Å": {"Cu–Cu": 3.37, "Cu–Ni": 3.49}, "lowest_mixture_of_other_formulas": [{"formula": "CuBr2", "space_group": "C2/m", "share_of_atoms": 0.545, "formation_energy_eV_per_atom": -0.422, "structure_is_from": "the Materials Project"}, {"formula": "NiBr2", "space_group": "R-3m", "share_of_atoms": 0.273, "formation_energy_eV_per_atom": -0.666, "structure_is_from": "the Materials Project"}, {"formula": "Br2", "share_of_atoms": 0.182}], "energy_above_that_mixture_meV_per_atom": 73}, "structure": {"cell": {"a": 6.289, "b": 7.111, "c": 7.179, "alpha": 82.61, "beta": 66.5, "gamma": 88.84}, "sites": [["Cu", "2i", 0.4378, 0.7747, 0.1171], ["Ni", "1a", 0, 0, 0], ["Br", "2i", 0.0405, 0.8259, 0.3175], ["Br", "2i", 0.175, 0.3111, 0.0492], ["Br", "2i", 0.3523, 0.582, 0.4541], ["Br", "2i", 0.4028, 0.8972, 0.7992]], "relaxed_in": "r²SCAN+U+rVV10 (U = 2.4 eV on Ni)", "before_relaxation": {"source": "a calculated one from the Alexandria database", "space_group": "C2/m", "cell": {"a": 11.271, "b": 10.961, "c": 6.542, "beta": 110.16}, "sites": [["Cu", "4i", 0.1983, 0, 0.6975], ["Ni", "2a", 0, 0, 0], ["Br", "4i", 0.2078, 0, 0.3464], ["Br", "4i", 0.4218, 0, 0.7975], ["Br", "8j", 0.0944, 0.1528, 0.8491]]}}, "notes_on_the_results": {"notes": ["A learned potential took the first steps in at least one of the crystal's relaxations, and DFT finished the one that gave this structure. No distortion of lower symmetry was looked for, except any that an order of spins or orbitals brings, so the crystal may be unstable against one.", "The crystal's relaxation began in space group C2/m with 11 atoms in the primitive cell, and didn't keep that symmetry.", "Through its 5 Br, Cu shares edges with 1 Cu and 2 Ni. Through its 6 Br, Ni shares edges with 4 Cu.", "The strongest bonds, judged by their lengths, form layers, and the shortest contact between those is Br–Br at 3.62 Å.", "Occupations of the d shells' natural orbitals, out of 1 for each spin, with U = 2.4 eV on Ni: Ni, majority 1.00 × 4, 0.99 and minority 1.00 × 3, 0.21, 0.19.", "The crystal has moments on Cu, which has no U, and in our tests on such compounds the gap in r²SCAN+U+rVV10 was typically a third of HSE06's."]}, "run_times": {"relaxation_and_ground_state": ["The learned potential PET-OMat, first guess at the structure, which DFT may not use (11 atoms): 11 s on 4 vCPUs (AMD EPYC).", "r²SCAN+U+rVV10 single point, 10 runs (11 atoms): from 5 s (36 k-points, light settings) to 12 s (32 k-points, spin-polarised) on 4 vCPUs (AMD EPYC), summing to 1.7 min.", "r²SCAN+U+rVV10 single point, 35 runs (spin-polarised): from 7 s (22 atoms, 24 k-points, light settings) to 91 s (22 atoms, 30 k-points, light settings) on 16 vCPUs, summing to 8.6 min.", "r²SCAN+U+rVV10 search for the lowest filling of the orbitals, 2 runs (11 atoms, spin-polarised, light settings): 33 s (9 k-points) and 34 s (12 k-points) on 4 vCPUs (AMD EPYC).", "r²SCAN+U+rVV10 relaxation, 26 runs (spin-polarised): from 8 s (11 atoms, 60 k-points, 2 steps) to 4.3 min (22 atoms, 30 k-points, 17 steps) on 16 vCPUs, summing to 22 min.", "r²SCAN+U+rVV10 single point, 20 runs (spin-polarised): from 9 s (11 atoms, 4×4×4 k-mesh, light settings) to 2.3 min (22 atoms, 32 k-points, light settings) on 16 vCPUs (Intel Xeon), summing to 14 min.", "r²SCAN+U+rVV10 relaxation, 3 runs (22 atoms, spin-polarised): from 21 s (32 k-points, 2 steps) to 1.9 min (84 k-points, 2 steps) on 16 vCPUs (Intel Xeon), summing to 3.6 min.", "r²SCAN+U+rVV10 single point with band energies, 2 runs (22 atoms, 84 k-points, spin-polarised): 72 s (bands at 45 k-points) and 4.4 min (bands at 144 k-points) on 16 vCPUs (Intel Xeon).", "Together these used 15 vCPU-hours."]}}